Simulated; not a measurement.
{"material": "amorphous Hf₅₆La₄₄ oxide", "nominal_atomic_percent": {"Hf": 20.14, "La": 15.83, "O": 64.03}, "how_its_cells_were_made": "The learned potential PET-MAD-S 1.6 cooled 6 melts of about 101 atoms (starting temperature 4300 to 4500 K) at 95 to 98 K/ps, with its pressure corrected to DFT's, to 45% of their starting temperature, and then to 300 K in a few ps. VASP, in r²SCAN+rVV10 without spin, then relaxed each glass's atoms and volume at 0 K. Springs kept the hot anions from pairing. So fast a quench leaves more disorder than a real glass has, and the composition may really crystallise or unmix.", "cells": 6, "density": {"method": "The volume that VASP's r²SCAN+rVV10 gave after the learned potential's quench.", "known_error": "It was 4% from the measured density (root mean square) in 45 oxide glasses and dense films.", "g_per_cm3": 7.92}, "thermal_conductivity": {"method": "Calculated by the harmonic theory of Allen and Feldman, in r²SCAN+rVV10 without spin, by our plane-wave PAW DFT code. That relaxed each cell's atoms again at its volume, to 0.003 eV/Å, and found its force constants by perturbation theory, at 500 eV and Γ. They were interpolated to 4×4×4 wavevectors, with the long-ranged forces of the Born charges. A mode's diffusivity sums its couplings to the others by the heat flux, and we gave that sum's delta function a Gaussian's standard deviation of 0.92 to 0.98 meV, which is four spacings of the lower half of the modes. The modes have Bose–Einstein statistics, and the structure is frozen at every temperature. Anharmonicity, the long free paths of sound waves, any electrons' heat and a film's interfaces are left out.", "known_error": "It usually reads low, and it failed its check on films. For about 55 bulk oxide glasses at room temperature, it gave a median 0.8 of the measured value, and 0.65 to 1.1 for eight in ten. About a quarter of those were measured as diffusivities, which we multiplied by our own heat capacities. For 19 oxide and nitride films the median was 0.8 too, but that range was 0.5 to 1.6, and it predicted the changes between one laboratory's films no better than assuming none. In–Zn and In–Ga–Zn oxides read 0.45 to 0.75, and no oxide of Hf or Zr could be checked. Other temperatures are nearly unchecked, and the cold values can be much lower still, as Si₃N₄'s was at 100 K.", "numerical_tests": "In tests on three to fourteen oxide cells each, other k-points, a higher cutoff or HSE06 moved the value at 300 K by under 2%. Twice the atoms moved Al₂O₃'s by 2%, and SiO₂'s by −1 ± 8%. VASP's force constants, with our own sum, agreed within 3% in two cells.", "cautions": ["Some of these results are doubtful; see the notes after them."], "at_300_k_w_per_m_k": 0.772, "its_standard_error_over_the_cells": 0.01, "by_cell_at_300_k_w_per_m_k": {"1": 0.758, "2": 0.732, "3": 0.772, "4": 0.779, "5": 0.77, "6": 0.82}, "thermal_diffusivity_at_300_k_mm2_per_s": 0.333, "by_temperature_w_per_m_k": {"100 K": 0.423, "150 K": 0.56, "200 K": 0.658, "250 K": 0.725, "300 K": 0.772, "400 K": 0.828, "500 K": 0.858, "600 K": 0.876}, "notes_on_the_results": {"cautions": ["In cells 4, 5 and 6, some interpolated modes away from Γ are imaginary, and are left out."]}}, "minimum_thermal_conductivity": {"method": "Cahill and Pohl's formula, for comparison, with the speeds of sound from Voigt's averages of VASP's r²SCAN+rVV10 elastic constants. For those a learned potential proposed how the ions follow a strain.", "known_error": "For about 75 oxides and nitrides, the value at 300 K was a median 1.0 times the measured one, and 0.7 to 1.6 for eight in ten. Such cells' Young's moduli average about a fifth under the measured ones, so the speeds are probably a tenth low.", "longitudinal_and_transverse_speeds_km_per_s": [4.32, 2.24], "at_300_k_w_per_m_k": 0.77, "at_high_temperature_w_per_m_k": 0.83}, "thermodynamics": {"method": "Our harmonic sums over the same r²SCAN+rVV10 modes of our DFT code, at constant volume.", "known_error": "They weren't checked against measurements. They leave out anharmonicity, expansion, the glass transition and the configurational entropy.", "heat_capacity_j_per_g_k": {"100 K": 0.138, "150 K": 0.196, "200 K": 0.239, "250 K": 0.27, "300 K": 0.292, "400 K": 0.319, "500 K": 0.334, "600 K": 0.343}, "vibrational_entropy_at_300_k_j_per_k_and_mole_of_atoms": 23.2, "zero_point_energy_mev_per_atom": 59.3}, "vibrations": {"method": "Our sums over the same harmonic r²SCAN+rVV10 modes and Allen–Feldman diffusivities of our DFT code, with the cells pooled. A participation ratio is 1 where all atoms share a mode's energy equally.", "known_error": "They weren't checked against measurements. In four cells of various glasses, VASP's wavenumbers agreed within about 5 cm⁻¹ (root mean square). So small a cell describes the lowest band poorly, and overstates a localised mode's participation ratio.", "columns": ["per cent of the modes", "their mean diffusivity in mm²/s", "per cent of the conductivity at 300 K", "their mean participation ratio at Γ", "per cent of the infrared intensity at Γ, by the Born charges of every cell"], "by_wavenumber_per_cm": {"0 to 50": [2.9, 0.734, 7.9, 0.2, 0.4], "50 to 100": [10.7, 0.46, 18.3, 0.26, 1.6], "100 to 150": [12.0, 0.388, 16.9, 0.3, 3.2], "150 to 200": [10.2, 0.3, 10.8, 0.35, 5.9], "200 to 250": [8.2, 0.238, 6.7, 0.38, 8.1], "250 to 300": [7.4, 0.264, 6.3, 0.33, 17.2], "300 to 350": [7.7, 0.304, 7.2, 0.33, 19.8], "350 to 400": [7.2, 0.31, 6.4, 0.32, 12.1], "400 to 450": [6.7, 0.297, 5.4, 0.3, 8.1], "450 to 500": [6.3, 0.282, 4.4, 0.28, 7.0], "500 to 550": [5.9, 0.283, 3.8, 0.27, 6.5], "550 to 600": [4.9, 0.28, 2.8, 0.25, 4.0], "600 to 650": [3.0, 0.282, 1.6, 0.24, 2.7], "650 to 700": [2.9, 0.194, 1.0, 0.2, 1.5], "700 to 750": [2.4, 0.116, 0.4, 0.14, 1.1], "750 to 800": [1.5, 0.066, 0.1, 0.08, 0.8], "800 to 850": [0.3, 0.02, 0.0, 0.04, 0.2]}}, "dielectric_response": {"method": "Perturbation theory in r²SCAN+rVV10 by our DFT code, on a shifted 2×2×2 mesh, with the ions' part from the harmonic modes at Γ. One soft mode can dominate that part in a cell, so these are medians over every cell.", "known_error": "These weren't themselves checked against measurements. In 356 oxide cells both constants were a median 2% above those of a method in VASP, whose static constant erred by about 25% against measured oxides. That one was 1.6 to 1.8 times too high for five of nine films with much La or Zr, and only 0.4 to 0.6 of the four highest measured constants, those of Nb₂O₅, SrTa₂O₆, LaLuO₃ and a bismuth borate.", "electronic_dielectric_constant": 4.28, "static_dielectric_constant": 23.7, "mean_born_charges_e": {"Hf": 4.78, "La": 4.2, "O": -2.54}}, "run_times": ["r²SCAN+rVV10 relaxation, perturbation theory with a field and Allen–Feldman sums in our DFT code, 6 runs (100 to 103 atoms): 869 to 1,009 s each on 16 vCPUs (AMD EPYC)."]}